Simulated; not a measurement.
{"formula": "RbFeRhAs2", "space_group": "I-4m2", "property": "relaxed structure and formation energy", "method": {"name": "r²SCAN", "program": "dft", "known_error": "On magnetic metals in our tests, it missed measured formation enthalpies by 0.08 eV per atom and volumes by 2% on average. Its competing phases and elements may have used any of our builds. Put on one zero, their energies agreed within 0.13 meV per atom in nine of ten, but about one magnetic run in fifty ended in another state."}, "notes": ["A learned potential took the relaxation's first steps, and DFT finished it. No distortion of lower symmetry was looked for, except any that an order of spins or orbitals brings, so the crystal may be unstable against one.", "The hull is built from a list of measured and predicted phases of these elements, in the same method. Most of those were relaxed by a learned potential and then loosely by DFT, which in a few left the potential's cell as it was.", "In our tests the cohesive energies of 22 transition metals missed by 0.4 eV per atom on average, and a compound carries its elements' errors in proportion.", "Our list of phases has no other structure of this formula, so none was compared.", "r²SCAN puts the magnetic metals Cr, Fe and Co too low in energy beside many of their compounds, so one that has been made can seem unstable, most of all where that element is among its competing phases. In our tests, the formation energies of CoSb, Co₂P, Zr₂Co, HfCo₂, FeGe, FeSi and Cr₃Si lay about 0.1 to 0.2 eV per atom above measured ones, but those of Pt's alloys with Cr or Fe (CrPt₃, FePt, FePt₃ and Fe₃Pt) lay about as far below.", "r²SCAN can give a metal moments that are too large, or that the real one lacks, and can choose the wrong order."], "caution": "Some of these results are doubtful; see the notes after them.", "structure": {"cell": {"a": 4.025, "c": 13.975}, "sites": [["Rb", "2a", 0, 0, 0], ["Fe", "2c", 0, 0.5, 0.25], ["Rh", "2d", 0, 0.5, 0.75], ["As", "4e", 0, 0, 0.3448]], "relaxed_in": "r²SCAN", "before_relaxation": {"source": "a calculated one from the Open Quantum Materials Database", "space_group": "I-4m2", "cell": {"a": 3.965, "c": 14.177}, "sites": [["Rb", "2a", 0, 0, 0], ["Fe", "2c", 0, 0.5, 0.25], ["Rh", "2d", 0, 0.5, 0.75], ["As", "4e", 0, 0, 0.3439]]}}, "values": {"formation_energy_eV_per_atom": -0.504, "energy_above_hull_meV_per_atom": 49, "cohesive_energy_eV_per_atom": 3.82, "band_gap_eV": 0.0, "states_at_fermi_level_per_eV_per_atom": 0.03, "unenhanced_sommerfeld_coefficient_mJ_per_K2_per_mol_of_atoms": 0.08, "density_g_per_cm3": 5.78, "volume_Å3_per_atom": 22.65, "magnetic_order": "antiferromagnetic", "kind_of_order_is_decided_in_this_method": true, "net_moment_μB_per_formula_unit": 0.0, "dimensions_of_bonding": 3, "is_polar": false, "nearest_neighbours_Å": {"Fe–As": 2.41, "Rh–As": 2.41, "Rb–As": 3.58}, "neighbours": {"Rb": "8 As at 3.58 Å [RbAs₈ cube]", "Fe": "4 As at 2.41 Å and 4 Rh at 2.85 Å [FeAs₄ tetrahedron]", "Rh": "4 As at 2.41 Å and 4 Fe at 2.85 Å [RhAs₄ tetrahedron]", "As": "2 Fe at 2.41 Å, 2 Rh at 2.41 Å and 4 Rb at 3.58 Å"}, "lowest_mixture_of_other_formulas": [{"formula": "RbFe2As2", "space_group": "I4/mmm", "share_of_atoms": 0.5, "formation_energy_eV_per_atom": -0.396, "structure_is_from": "the Materials Project"}, {"formula": "RbRh2As2", "space_group": "I4/mmm", "share_of_atoms": 0.5, "formation_energy_eV_per_atom": -0.709, "structure_is_from": "the Materials Project"}], "energy_above_that_mixture_meV_per_atom": 49}, "notes_on_the_results": {"notes": ["The states at the Fermi level are averaged over about 0.1 eV. Its bands overlap so little that this average may be what gives it most of them, so they and the Sommerfeld coefficient are only rough.", "Through its 4 As, Fe shares edges with 4 Rh, and corners with 4 Fe (Fe–As–Fe 113°). Through its 4 As, Rh shares edges with 4 Fe, and corners with 4 Rh (Rh–As–Rh 113°). That count leaves out Rb.", "The formation energy is relative to bcc Rb, ferromagnetic bcc Fe, fcc Rh and black As (not its usual form).", "Any gap is under 0.05 eV, as the valence and conduction bands touch or nearly do. They are at most 0.03 eV apart.", "Its bands, in r²SCAN, touch or overlap only slightly, and that functional can close a real gap."]}, "run_times": {"relaxation_and_ground_state": ["The learned potential PET-OMat, first guess at the structure, which DFT may not use (5 atoms): 15 s on 4 vCPUs (AMD EPYC).", "r²SCAN single point, 2 runs (5 atoms, spin-polarised): 20 s (100 k-points) and 22 s (288 k-points, light settings) on 4 vCPUs (Intel Xeon).", "r²SCAN relaxation, 2 runs (spin-polarised, 5 steps): 14 s (5 atoms, 400 k-points) and 21 s (10 atoms, 160 k-points) on 16 vCPUs (Intel Xeon).", "r²SCAN single point, 6 runs: from 7 s (5 atoms, 288 k-points, light settings) to 33 s (5 atoms, 800 k-points, spin-polarised) on 4 vCPUs (Intel Xeon), summing to 2.2 min.", "r²SCAN single point (10 atoms, 144 k-points, spin-polarised, light settings): 17 s on 16 vCPUs (Intel Xeon).", "r²SCAN single point with band energies, 3 runs (10 atoms, 160 k-points, spin-polarised): from 11 s (bands at 15 k-points) to 23 s (bands at 115 k-points) on 16 vCPUs (Intel Xeon), summing to 52 s.", "r²SCAN single point with band energies (10 atoms, 160 k-points, bands at 7 k-points, spin-polarised): 30 s on 4 vCPUs (Intel Xeon).", "Together these used 43 vCPU-minutes."]}}